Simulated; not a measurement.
{"formula": "As2Se3", "space_group": "P2_1/c", "property": "a dopant's or impurity's charge states, levels and formation energy", "of": {"defect": "interstitial Mn"}, "series": ["Guests between the atoms in As2Se3 (P2_1/c)", "Mn between the atoms in different crystals"], "results": {"r²SCAN+rVV10": {"method": {"name": "r²SCAN+rVV10 supercell at one k-point, searched from several starting structures in PBEsol, with more supplied afterwards, corrected for its size, and set against HSE06's band edges, with the energies of the states that are stable or nearly so from a larger supercell of 120 atoms at four k-points", "program": "VASP 6.6.1 for the supercells and the alignment of the band edges, and our DFT code for the host's permittivities, gap in HSE06 and competing phases, with our own scripts for the search, the relaxations and the size correction", "known_error": "As it's run here, against 10 measured levels of interstitials (all in Si or Ge), this method was 0.08 eV off on average, or 7% of the gap (18% at worst), where guessing mid-gap is 27% off. Any that it didn't find in the gap (2) count as at its edge. That passed our mark. The tests of the method as it's run here weren't blind: the calculation, and our rules for which values count, were refined after results on those cases had been seen, though nothing was fitted to them. Formation energies were checked only for 8 interstitial 3d metals in Si, and were 0.43 eV (16%) from measured ones on average, and mostly too low.", "formation_energies": "They are VASP's, all lowered by 0.01 eV, which is our DFT code's difference from it on single points at a charge of +2, each with its own elements. That is because VASP's PAW files here are lighter."}, "values": {"host_band_gap_in_HSE06_eV": 2.0, "stable_charges": [2, -1, -2], "further_charges_may_be_stable": true, "transition_levels": [{"charges": "+2/-1", "above_valence_band_eV": 1.23, "below_conduction_band_eV": 0.77}, {"charges": "-1/-2", "above_valence_band_eV": 1.49, "below_conduction_band_eV": 0.51}], "formation_energy_with_fermi_level_at_valence_band_top_eV": {"+2": -0.56, "+1": 0.75, "0": 1.96, "-1": 3.12, "-2": 4.6, "-3": 7.22}, "formation_energy_with_fermi_level_in_mid_gap_eV": 1.43, "growth_for_these_energies": {"favours_the_defect": "most", "chemical_potentials_from_elements_at_0_K_eV": {"Mn": -1.76}, "in_equilibrium_with": ["elemental As", "solid MnSe from the Materials Project"]}, "unpaired_electrons": {"+2": 5, "-1": 4, "-2": 5}, "capture_of_a_carrier": {"charge_before": -1, "captures": "hole", "zero_phonon_line_eV": 1.15, "mean_phonon_energy_meV": null, "huang_rhys_factor": null, "classical_barrier_to_nonradiative_capture_eV": null, "emission_peak_if_radiative_eV": 0.76, "emission_width_at_300_K_eV": null}}, "bader_charges": {"method": "Bader's partition of r²SCAN+rVV10's density in our DFT code, on VASP's structures and spins, in units of e. They are usually much smaller than formal charges.", "by_the_cell's_charge": {"+2": {"guest": 1.17, "nearest_neighbours": [{"element": "Se", "count": 6, "mean_charge": -0.45, "in_the_perfect_crystal": -0.34}]}, "−1": {"guest": 1.09, "nearest_neighbours": [{"element": "As", "count": 1, "mean_charge": -0.05, "in_the_perfect_crystal": 0.53}, {"element": "Se", "count": 4, "mean_charge": -0.54, "in_the_perfect_crystal": -0.37}]}, "−2": {"guest": 1.1, "nearest_neighbours": [{"element": "As", "count": 1, "mean_charge": -0.03, "in_the_perfect_crystal": 0.55}, {"element": "Se", "count": 4, "mean_charge": -0.58, "in_the_perfect_crystal": -0.35}]}}}, "second_code": {"method": "Our DFT code repeated the stable states in r²SCAN+rVV10 as single points on VASP's structures and spins, with its own PAW files and its own energies of the elements. It then searched each for a lower electronic state, with the spin free and the atoms held. The structures, the band edges, any change in a larger supercell and any hydrogen-like estimate are taken from the first calculation, so those aren't checked.", "levels_above_valence_band": {"(+2/−1)": {"VASP_eV": 1.23, "dft_eV": 1.23, "difference_as_percent_of_the_gap": 0.3}, "(−1/−2)": {"VASP_eV": 1.49, "dft_eV": 1.5, "difference_as_percent_of_the_gap": 0.9}}, "formation_energy_from_the_elements_in_mid_gap": {"dft_eV": -0.33, "difference_as_percent": -3.8}, "search_by_charge": {"+2": "It found no state more than 0.05 eV lower.", "−1": "It found no state more than 0.05 eV lower.", "−2": "It found no state more than 0.05 eV lower."}}}, "HSE06": {"method": {"name": "HSE06 supercell at one k-point, with the atoms relaxed from where r²SCAN+rVV10 left them after a search in PBEsol, and also from where the other hybrid did, and from the structures that were supplied afterwards, and corrected for its size, with r²SCAN+rVV10's changes of energy in a larger supercell of 120 atoms at four k-points", "program": "Our DFT code, after the semilocal runs in VASP 6.6.1, with our own scripts for the search, the relaxations and the size correction", "known_error": "As it's run here, against 9 measured levels of interstitials (all in Si or Ge), this method was 0.13 eV off on average, or 12% of the gap (28% at worst), where guessing mid-gap is 26% off. Any that it didn't find in the gap (2) count as at its edge. That missed our pass mark, since it lacked over a fifth of the levels. It gave no value for 1 more. The tests of the method as it's run here weren't blind: the calculation, and our rules for which values count, were refined after results on those cases had been seen, though nothing was fitted to them."}, "values": {"host_band_gap_eV": 2.04, "stable_charges": [2, -2], "further_charges_may_be_stable": true, "transition_levels": [{"charges": "+2/-2", "above_valence_band_eV": 1.34, "below_conduction_band_eV": 0.7}]}, "second_code": {"method": "For a random sample, VASP repeated this study in HSE06 with its own PAW files, from the same structures of r²SCAN's and those that were supplied, which it relaxed. It shares the host's gap, the step from the supercell's k-point to the valence-band top, the permittivity and r²SCAN's changes in a larger supercell. It tried only the spins that those structures had, and made no search for a lower state.", "levels_above_valence_band": {"(+2/−2)": {"dft_eV": 1.34, "VASP_eV": 1.33, "difference_as_percent_of_the_gap": -0.1}}, "formation_energy_from_the_elements_in_mid_gap": {"dft_eV": -0.92, "VASP_eV": -0.96, "difference_as_percent": -3.9}}}, "DD-RSH-CAM": {"method": {"name": "DD-RSH-CAM supercell at one k-point, with the atoms relaxed from where r²SCAN+rVV10 left them after a search in PBEsol, and also from where the other hybrid did, and from the structures that were supplied afterwards, and corrected for its size, with r²SCAN+rVV10's changes of energy in a larger supercell of 120 atoms at four k-points", "program": "Our DFT code, after the semilocal runs in VASP 6.6.1, with our own scripts for the search, the relaxations and the size correction", "known_error": "As it's run here, against 9 measured levels of interstitials (all in Si or Ge), this method was 0.23 eV off on average, or 20% of the gap (54% at worst), and mostly too high, where guessing mid-gap is 26% off. Any that it didn't find in the gap (2) count as at its edge. That missed our pass mark, since it lacked over a fifth of the levels. It gave no value for 1 more. The tests of the method as it's run here weren't blind: the calculation, and our rules for which values count, were refined after results on those cases had been seen, though nothing was fitted to them."}, "values": {"host_band_gap_eV": 2.16, "stable_charges": [2, -2], "transition_levels": [{"charges": "+2/-2", "above_valence_band_eV": 1.42, "below_conduction_band_eV": 0.74}]}, "second_code": {"method": "For a random sample, VASP repeated this study in DD-RSH-CAM with its own PAW files, from the same structures of r²SCAN's and those that were supplied, which it relaxed. It shares the host's gap, the step from the supercell's k-point to the valence-band top, the permittivity and r²SCAN's changes in a larger supercell. It tried only the spins that those structures had, and made no search for a lower state.", "levels_above_valence_band": {"(+2/−2)": {"dft_eV": 1.42, "VASP_eV": 1.43, "difference_as_percent_of_the_gap": 0.3}}}}}, "formation_energy_from_the_elements_in_mid_gap": {"about": "The guest comes from its element at 0 K, and any atom that it replaces returns to its own, so no compound limits their chemical potentials. The Fermi level is in the middle of HSE06's gap, and each method has its own lowest charge there. The elements have r²SCAN's structures and magnetic orders in each method, but for weak moments and moves worth under 0.05 eV, and any change that r²SCAN found in a larger supercell is added in each. Unless it's noted otherwise, the r²SCAN and rev-vdW-DF2 values are VASP's, shifted by our DFT code's difference from it on single points in r²SCAN. The HSE06 value comes from the same code and supercells as its levels, with no dispersion forces. The rev-vdW-DF2 value comes from single points in VASP on r²SCAN's structures and spins, at each charge within 0.5 eV of the lowest in r²SCAN. HSE06's and rev-vdW-DF2's formation energies haven't been checked against measurements. HSE06's value rests on elemental Mn, and a hybrid is poorly suited to a magnetic metal.", "r²SCAN+rVV10": {"program": "VASP, shifted towards our DFT code", "charge": 2, "energy_eV": -0.33}, "HSE06": {"program": "our DFT code", "charge": 2, "energy_eV": -0.92, "by_charge_with_fermi_level_at_valence_band_top_eV": {"+2": -2.96, "−2": 2.39}}, "rev-vdW-DF2": {"program": "VASP, shifted towards our DFT code", "charge": 2, "energy_eV": 0.24}, "agreement": {"on_the_sign": "they disagree", "spread_eV": 1.16, "spread_as_percent_of_the_mean_size": 234}}, "explaining_quantities": {"about": "These are for the first supercell, and the charges that came out stable, except those whose energy is only an estimate. Each functional relaxes from the last one's structure, and stops once it's predicted to gain under 8 meV more (16 in r²SCAN, after its first step), so distances may be a few hundredths of an Å off its own minimum, or still the last one's. One k-point can split bonds that should be equal, by as much as 6% for a soft centre in a narrow gap, and so a splitting of that size doesn't show a real distortion. A guest's move off its site may be false too. Orbitals are Kohn–Sham ones at the supercell's one k-point, which misses the band edges, and count from that functional's own valence-band top with no correction for the cell's charge, so they aren't transition levels. The nearest atoms needn't all be bonded.", "host_band_edges_on_r²SCAN+rVV10's_structure_with_the_mean_potentials_aligned": {"r²SCAN+rVV10": {"valence_band_top_eV": 0.0, "conduction_band_bottom_eV": 1.48}, "HSE06": {"valence_band_top_eV": -0.25, "conduction_band_bottom_eV": 1.75}}, "host_static_permittivity_in_r²SCAN_principal_values": [7.4, 12.0, 14.9], "r²SCAN+rVV10": {"moments_and_shares": "within VASP's atomic spheres", "by_charge": {"+2": {"nearest_atoms_Å": {"Se": [2.63, 2.64, 2.67, 2.67, 2.8, 2.8]}, "largest_move_of_a_host_atom_Å": 0.18, "the_cell's_moment_μB": 5, "moment_on_the_guest_μB": 4.36, "highest_filled_orbital": {"eV": 0.02, "percent_on_the_guest": 22}, "lowest_empty_orbital": {"eV": 1.44, "percent_on_the_guest": 20}}, "-1": {"nearest_atoms_Å": {"Se": [2.47, 2.52, 2.6, 2.62], "As": [2.61]}, "largest_move_of_a_host_atom_Å": 2.62, "the_cell's_moment_μB": 4, "moment_on_the_guest_μB": 3.93, "highest_filled_orbital": {"eV": 0.38, "percent_on_the_guest": 6}, "lowest_empty_orbital": {"eV": 1.11, "percent_on_the_guest": 30}}, "-2": {"nearest_atoms_Å": {"Se": [2.51, 2.55, 2.57, 2.78], "As": [2.87]}, "largest_move_of_a_host_atom_Å": 2.72, "the_cell's_moment_μB": 5, "moment_on_the_guest_μB": 4.3, "highest_filled_orbital": {"eV": 0.59, "percent_on_the_guest": 26}, "lowest_empty_orbital": {"eV": 1.55, "percent_on_the_guest": 1}}}}, "HSE06": {"moments_and_shares": "Hirshfeld's and Voronoi's, in our DFT code", "by_charge": {"+2": {"nearest_atoms_Å": {"Se": [2.65, 2.65, 2.67, 2.67, 2.81, 2.81]}, "largest_move_of_a_host_atom_Å": 0.18, "the_cell's_moment_μB": 5, "moment_on_the_guest_μB": 4.54, "highest_filled_orbital": {"eV": -0.11, "percent_on_the_guest": 6}, "lowest_empty_orbital": {"eV": 2.02, "percent_on_the_guest": 5}}, "-2": {"nearest_atoms_Å": {"Se": [2.52, 2.57, 2.58, 2.79], "As": [2.9]}, "largest_move_of_a_host_atom_Å": 2.74, "the_cell's_moment_μB": 5, "moment_on_the_guest_μB": 4.53, "highest_filled_orbital": {"eV": 0.47, "percent_on_the_guest": 7}, "lowest_empty_orbital": {"eV": 2.12, "percent_on_the_guest": 1}}}}, "DD-RSH-CAM": {"moments_and_shares": "Hirshfeld's and Voronoi's, in our DFT code", "by_charge": {"+2": {"nearest_atoms_Å": {"Se": [2.68, 2.69, 2.7, 2.7, 2.83, 2.84]}, "largest_move_of_a_host_atom_Å": 0.22, "the_cell's_moment_μB": 5, "moment_on_the_guest_μB": 4.69, "highest_filled_orbital": {"eV": -0.18, "percent_on_the_guest": 2}, "lowest_empty_orbital": {"eV": 2.18, "percent_on_the_guest": 2}}, "-2": {"nearest_atoms_Å": {"Se": [2.56, 2.61, 2.61, 2.82], "As": [2.91]}, "largest_move_of_a_host_atom_Å": 2.76, "the_cell's_moment_μB": 5, "moment_on_the_guest_μB": 4.68, "highest_filled_orbital": {"percent_on_the_guest": 2}, "lowest_empty_orbital": {"eV": 2.24, "percent_on_the_guest": 0}}}}}, "structure": {"host": {"relaxed_in": "r²SCAN+rVV10", "relaxed_by": "our DFT code", "cell": {"a": 4.322, "b": 9.996, "c": 12.807, "beta": 109.2}, "sites": [["As", "4e", 0.108, 0.1757, 0.4892], ["As", "4e", 0.3747, 0.1973, 0.7645], ["Se", "4e", 0.1281, 0.6193, 0.5974], ["Se", "4e", 0.3178, 0.0911, 0.3468], ["Se", "4e", 0.4401, 0.702, 0.3782]], "starting_structure": "a measured one from the Crystallography Open Database"}, "defect_in_r²SCAN+rVV10": {"supercell_vectors_Å": [[0.0, 9.996, 0.0], [0.104, 0.0, 12.094], [12.967, 0.0, 0.006]], "the_16_nearest_atoms_from_the_guest_by_charge_Å": {"+2": [["Se", -0.17, 2.18, 1.46], ["Se", 0.17, -2.18, -1.48], ["Se", -2.0, -1.19, 1.3], ["Se", 1.99, 1.19, -1.32], ["Se", 2.27, -1.2, 1.1], ["Se", -2.27, 1.2, -1.12], ["As", -0.37, -2.06, 2.96], ["As", 0.37, 2.06, -2.98], ["As", 1.65, -3.33, 0.17], ["As", -1.65, 3.33, -0.19], ["As", 2.69, 3.22, -0.16], ["As", -2.7, -3.22, 0.14], ["Se", 0.14, -4.16, 1.89], ["Se", -0.14, 4.16, -1.91], ["Se", 2.08, 0.92, 4.16], ["Se", -2.08, -0.92, -4.19]], "-1": [["Se", -0.21, 2.24, -1.02], ["Se", 1.57, 1.01, 1.69], ["Se", 1.75, -1.05, -1.63], ["As", -0.44, -1.94, 1.69], ["Se", -2.12, -0.66, -1.39], ["Se", -2.59, 1.34, 1.75], ["As", -1.77, 1.45, -2.6], ["As", 0.23, 0.3, 3.5], ["As", 2.33, 1.04, -2.6], ["As", 0.01, -3.69, 0.0], ["As", -3.95, 0.13, 0.12], ["Se", -2.82, -2.21, 2.03], ["Se", 2.42, -2.91, 1.9], ["Se", -0.48, 0.32, -4.35], ["Se", 3.92, 1.88, -0.95], ["Se", 0.0, 4.34, 1.41]], "-2": [["Se", 1.73, 0.89, 1.58], ["Se", 1.41, -1.05, -1.85], ["Se", -0.54, -2.23, 1.15], ["Se", -2.25, 0.88, 1.38], ["As", 0.43, 2.58, -1.18], ["As", 0.19, 0.24, -3.41], ["Se", -2.79, -0.79, -1.81], ["As", -1.96, -1.16, 2.7], ["As", 2.25, -1.12, 2.65], ["Se", 2.72, 2.31, -1.72], ["As", -4.12, 0.2, -0.04], ["Se", -2.79, 2.99, -1.41], ["As", 4.35, -0.05, -0.04], ["Se", -0.55, 0.08, 4.31], ["Se", -0.56, 4.11, 1.6], ["Se", 3.84, -2.13, 1.02]]}}}, "notes": {"on all the methods": ["Charges from +3 to −3 were calculated, in a supercell of 60 atoms whose images lie 10.0 Å apart. There, at one mean-value k-point, away from Γ, VASP relaxed 295 defect structures with PBEsol, and then, with r²SCAN+rVV10, the best at each charge that the defect held. A relaxation stops, often at its first step in the second functional, once it is predicted to gain under 4 meV more in the first or 8 meV in the second (16 after its first step), and that gain is counted. One that runs out of steps may have up to 50 meV left. The size correction (after Kumagai and Oba) uses a static permittivity of 7.4 to 14.9 by axis. Of the structures in PBEsol, 168 began from random places, at charges of +3, +2, +1, 0, −1, −2 and −3, and 24 of these came to no usable end. An earlier best structure at each such charge was also relaxed further in PBEsol, towards a tolerance of 0.2 meV. Where PBEsol left other forms near the best there, the lowest few were relaxed in r²SCAN+rVV10 too. Last, ten in PBEsol began from the best structure of a nearby charge. That stage, with its finds carried to nearby charges, lowered the first supercell's own state by 0.28 eV at −3. After all that, two more structures were supplied, since other runs of ours suggested a lower state or a further stable charge. At −2 there was one that we had reached by relaxations, at this charge or others, from a starting structure with the guest in a host atom's place and that atom beside it. At −1 there was one that we had reached by relaxations, at this charge or others, from a structure that our searches by DFT had found for another guest in this crystal. Each was relaxed in r²SCAN+rVV10 in the first supercell and, if it was sound there, in the larger one, which decides. That lowered r²SCAN+rVV10's own state by 0.23 eV at −1 and 0.45 eV at −2. Each form that we had reached so was also tried in PBEsol at any nearby charge where it seemed promising, and only the best were supplied.", "But for what was supplied, only its likeliest places and some random ones were calculated, so a lower one may have been missed.", "A guest that takes a host atom's site, and leaves that atom between the others, can count as this defect too, but the search often misses such forms. The values aren't compared with those of the two as separate defects, which may cost less.", "Only the nearest neighbours are listed, so longer bonds may be left out.", "Every value leaves out spin–orbit coupling, which in r²SCAN+rVV10 hardly changes the host's gap.", "The host was relaxed with its symmetry kept. On a coarser k-mesh that both codes took, VASP's gap with the supercell's PAW files differs from our DFT code's in HSE06 by −0.006 eV (−0.3%), and in DD-RSH-CAM by +0.011 eV (+0.5%).", "DD-RSH-CAM's share of exact exchange comes from the electronic permittivity in r²SCAN, and wasn't made self-consistent. Fitted to the screening in the random-phase approximation on r²SCAN's bands, its inverse range is 1.20 Å⁻¹.", "The search can still miss a lower structure. In 91 settled defects of a random sample, twelve further random starting structures at each charge that they held lowered the least energy at some Fermi level by over 0.1 eV in 11, in r²SCAN's first supercell. The median of those falls was 0.4 eV (17% of the gap), and the largest 1.9 eV. Counting unstable charges too, 27 of 424 states fell by over 0.1 eV. This record's search had one more round than was tested there, and how often that still misses a structure wasn't measured.", "At a charge of −3, the search's last stage replaced its earlier state, for a gain of under 0.5 eV. That earlier state could still be the lower in a larger supercell or a hybrid.", "To scale any error here, 0.1 eV is 5% of this crystal's gap in HSE06. The tests and other runs of ours that the methods' notes cite mostly used earlier builds of the programs."], "on r²SCAN+rVV10": ["Aligned by the mean electrostatic potential, HSE06's valence-band top lies 0.25 eV below r²SCAN+rVV10's, and its conduction-band bottom 0.26 eV above r²SCAN+rVV10's, whose gap is 1.48 eV with the supercell's settings. Unless it is said below, a deep level stays put while those edges move, so its depth changes by that edge's shift.", "With r²SCAN+rVV10, VASP also relaxed the states that are stable or nearly so in a larger supercell, of 120 atoms whose images lie 15.7 Å apart, and corrected them likewise. That changed their energies by +0.12 eV at +3, +0.04 eV at +2, +0.11 eV at +1, −0.06 eV at 0, +0.02 eV at −1, +0.05 eV at −2 and −0.14 eV at −3. In that cell they and the perfect crystal were last relaxed with four k-points in place of one, which by itself changed their energies by up to 0.01 eV. The results include those changes, while the structures and the relaxation that follows a capture are the first cell's. Any other charge takes the change of the nearest one that was repeated. Counting from the valence-band top, the first cell alone gave (+2/−1) at 1.23 eV; (−1/−2) at 1.46 eV.", "The level (+2/−1) takes more than one electron at once, but there the charge +1 lies 0.08 eV higher and 0 lies 0.07 eV higher, so near that a negative U isn't shown.", "At a charge of +2, with five unpaired electrons and 95% of the atoms' spin on one Mn, it has 6 Se at 2.63 to 2.80 Å. At a charge of −1, with four unpaired electrons and 91% of the atoms' spin on one Mn, it has 4 Se at 2.47 to 2.62 Å and 1 As at 2.61 Å, and one As atom has moved 2.6 Å away from it. At a charge of −2, with five unpaired electrons and 95% of the atoms' spin on one Mn, it has 4 Se at 2.51 to 2.78 Å and 1 As at 2.87 Å, and one As atom has moved 2.7 Å away from it.", "From its element at 0 K, whatever else that would form, it costs 1.76 eV less.", "At a charge of −1 the defect can capture a hole from the valence-band top, which frees 1.15 eV. The atoms then rearrange, by 29.2 amu^½ Å in mass-weighted distance, and give 0.39 eV to phonons, so the emission peaks at 0.76 eV. Of that relaxation, 0.03 eV is the correction for the cell's size, mostly for the ions' polarisation beyond it. The motion and its forces are only those within the cell. An atom moves by 1.5 Å or more, even to the nearest copy of the final structure. Any error in HSE06's gap passes into these energies. So this capture's relaxation may include a step from one well to another, which one pair of parabolas doesn't describe, and no phonon energy, Huang–Rhys factor, barrier or width is given. This capture is at the level (0/−1), 1.15 eV above the valence-band top and 0.84 eV below the conduction-band bottom. That isn't among the levels above, since the state at a charge of 0 misses being stable by 0.07 eV where it comes nearest. In that state, with three unpaired electrons and 85% of the atoms' spin on one Mn, it has 3 Se at 2.36 to 2.53 Å and 2 As at 2.48 to 2.51 Å, and one Se atom has moved 0.7 Å away from it. This isn't the light of a transition within Mn's own d or f shells, which wasn't calculated. In our tests of an earlier version of this method in GaN, emission peaks were 0.15 to 0.9 eV too low, or 4 to 26% of its gap. This capture's relaxation rests on one k-point in the first supercell, and has no usable check on more. The guest has a host atom's site at a charge of −1 but not at 0, so the zero-phonon line and any relaxation energy include that rearrangement, which a capture may not bring about.", "At a charge of −1 and −3 at least one starting structure didn't settle, or moved atoms too far out for this cell, and is left out. Where Mn has a partly filled d or f shell, its levels are less sure, since r²SCAN misplaces such a shell.", "With the Fermi level less than 0.28 eV above the valence-band top its energy is below zero, so it would form until it had pushed the Fermi level back.", "The chemical potentials rest on energies at 0 K in r²SCAN+rVV10, by our DFT code, of the elements, the host and any competing phases, each relaxed within its symmetry and searched for lower magnetic states in small cells. Those phases were picked from lists of known and predicted crystals by earlier calculations and learned potentials' estimates, so one may have been missed. Unmeasured cells that seem to be only the host with a little of the guest weren't counted.", "At a charge of −1 and −2 it has in effect taken one As's site in the first supercell, so the atom without a site is the host's."], "on HSE06": ["Our DFT code then relaxed the perfect cell and 15 of the defect's structures in HSE06, on the same lattice but without dispersion forces. The perfect cell's atoms moved by up to 0.03 Å, which gained 0.11 eV, and the defect's structures were given the same moves beforehand. The valence-band top and the gap of 2.04 eV are HSE06's by our DFT code for the crystal's own cell, whose atoms were relaxed likewise, but on a k-mesh and with its symmetry kept. That widened the gap by 0.04 eV.", "At each structure's end our DFT code searched for a lower electronic state, with the net spin free. The atoms were held in that search, so it can miss a state that is lower only once they have moved. For the states that count it found none more than 0.03 eV lower.", "At a charge of 0 the defect was also relaxed from the structure and spin that it has in DD-RSH-CAM, which gave no clearly lower state that it holds tightly. At a charge of −2 the defect was also relaxed from the structure and spin that it has in DD-RSH-CAM, which gave no clearly lower state that it holds tightly. At a charge of −3 the defect was also relaxed from the structure and spin that it has in DD-RSH-CAM, which gave the state that counts, whose gain on relaxing is from there. Last, this hybrid relaxed the defect straight from each supplied structure. At −1 and −2 that gave the state that counts, whose gain on relaxing is from there.", "With r²SCAN+rVV10, VASP also relaxed the states that are stable or nearly so in a larger supercell, of 120 atoms whose images lie 15.7 Å apart, and corrected them likewise. That changed their energies by +0.12 eV at +3, +0.04 eV at +2, +0.11 eV at +1, −0.06 eV at 0, +0.02 eV at −1, +0.05 eV at −2 and −0.14 eV at −3. In that cell they and the perfect crystal were last relaxed with four k-points in place of one, which by itself changed their energies by up to 0.01 eV. HSE06 wasn't run in that cell, and its energies at those charges are given the same changes. Any other charge takes the change of the nearest one that was repeated.", "As the Fermi level rises through the gap, the defect's charge goes from +2 to −2. (+2/−2) lies 1.34 eV above the valence-band top and 0.70 eV below the conduction-band bottom. It takes more than one electron at once (negative U), and there the charge +1 lies 0.19 eV higher, 0 lies 0.36 eV higher and −1 lies 0.06 eV higher.", "Counting from the valence-band top, the study from r²SCAN+rVV10's energies, in HSE06's gap of 2.00 eV on r²SCAN's structure, has (+2/−1) at 1.23 eV; (−1/−2) at 1.49 eV.", "At a charge of +2, with five unpaired electrons and 91% of the atoms' spin on one Mn, it has 6 Se at 2.65 to 2.81 Å. At a charge of −2, with five unpaired electrons and 91% of the atoms' spin on one Mn, it has 4 Se at 2.52 to 2.79 Å and 1 As at 2.90 Å, and one As atom has moved 2.7 Å away from it.", "The defect's own relaxation in HSE06 gained 0.03 eV at +3, 0.01 eV at +2, 0.02 eV at +1, 0.05 eV at 0, 0.04 eV at −1, 0.07 eV at −2 and 0.08 eV at −3.", "The following capture's numbers are only for information, and aren't settled, since one of its two states isn't counted as stable. At a charge of −2 the defect can capture a hole from the valence-band top, which frees 1.28 eV. The atoms then rearrange, by 48.5 amu^½ Å in mass-weighted distance, and give 0.39 eV to phonons, so the emission peaks at 0.89 eV. An atom moves by 1.5 Å or more, even to the nearest copy of the final structure. Any error in HSE06's gap passes into these energies. So this capture's relaxation may include a step from one well to another, which one pair of parabolas doesn't describe, and no phonon energy, Huang–Rhys factor, barrier or width is given. This capture is at the level (−1/−2), 1.28 eV above the valence-band top and 0.76 eV below the conduction-band bottom. That isn't among the levels above, since the state at a charge of −1 misses being stable by 0.06 eV where it comes nearest. In that state, with four unpaired electrons and 88% of the atoms' spin on one Mn, it has 4 Se at 2.49 to 2.64 Å and 1 As at 2.65 Å, and one As atom has moved 2.7 Å away from it.", "At a charge of −1 and −3 at least one starting structure didn't settle, or moved atoms too far out for this cell, and is left out. Where Mn has a partly filled d or f shell, its levels are less sure, since its starting structures and spins come mostly from semilocal functionals, and a hybrid too can misplace such a shell.", "At a charge of −2 it has in effect taken one As's site in the first supercell, so the atom without a site is the host's."], "on DD-RSH-CAM": ["Our DFT code then relaxed the perfect cell and 14 of the defect's structures in DD-RSH-CAM, on the same lattice but without dispersion forces. The perfect cell's atoms moved by up to 0.03 Å, which gained 0.12 eV, and the defect's structures were given the same moves beforehand. The valence-band top and the gap of 2.16 eV are DD-RSH-CAM's by our DFT code for the crystal's own cell, whose atoms were relaxed likewise, but on a k-mesh and with its symmetry kept. That widened the gap by 0.04 eV. DD-RSH-CAM's share of exact exchange falls from 100% at short range to 11% at long range, which is the inverse of the crystal's electronic permittivity, and is half way between at 0.4 Å.", "At each structure's end our DFT code searched for a lower electronic state, with the net spin free. The atoms were held in that search, so it can miss a state that is lower only once they have moved. For the states that count it found none more than 0.03 eV lower.", "At a charge of −2 the defect was also relaxed from the structure and spin that it has in HSE06, which gave no clearly lower state that it holds tightly. At a charge of −3 the defect was also relaxed from the structure and spin that it has in HSE06, which gave no clearly lower state that it holds tightly. Last, this hybrid relaxed the defect straight from each supplied structure. At −1 and −2 that gave the state that counts, whose gain on relaxing is from there.", "With r²SCAN+rVV10, VASP also relaxed the states that are stable or nearly so in a larger supercell, of 120 atoms whose images lie 15.7 Å apart, and corrected them likewise. That changed their energies by +0.12 eV at +3, +0.04 eV at +2, +0.11 eV at +1, −0.06 eV at 0, +0.02 eV at −1, +0.05 eV at −2 and −0.14 eV at −3. In that cell they and the perfect crystal were last relaxed with four k-points in place of one, which by itself changed their energies by up to 0.01 eV. DD-RSH-CAM wasn't run in that cell, and its energies at those charges are given the same changes. Any other charge takes the change of the nearest one that was repeated.", "As the Fermi level rises through the gap, the defect's charge goes from +2 to −2. (+2/−2) lies 1.42 eV above the valence-band top and 0.74 eV below the conduction-band bottom. It takes more than one electron at once (negative U), and there the charge +1 lies 0.19 eV higher, 0 lies 0.31 eV higher and −1 lies 0.21 eV higher.", "Counting from the valence-band top, the study from r²SCAN+rVV10's energies, in HSE06's gap of 2.0 eV, has (+2/−1) at 1.23 eV; (−1/−2) at 1.49 eV. That puts (+2/−1) 0.77 eV and (−1/−2) 0.51 eV below HSE06's conduction-band bottom.", "At a charge of +2, with five unpaired electrons and 94% of the atoms' spin on one Mn, it has 6 Se at 2.68 to 2.84 Å. At a charge of −2, with five unpaired electrons and 94% of the atoms' spin on one Mn, it has 4 Se at 2.56 to 2.82 Å and 1 As at 2.91 Å, and one As atom has moved 2.8 Å away from it.", "In DD-RSH-CAM some of the charge is in a band at a charge of +3, so that state is left out.", "The defect's own relaxation in DD-RSH-CAM gained 0.03 eV at +2, 0.04 eV at +1, 0.04 eV at 0, 0.25 eV at −1, 0.11 eV at −2 and 0.84 eV at −3.", "The following capture's numbers are only for information, and aren't settled, since one of its two states isn't counted as stable. At a charge of −2 the defect can capture a hole from the valence-band top, which frees 1.21 eV. The atoms then rearrange, by 48.5 amu^½ Å in mass-weighted distance, and give 0.31 eV to phonons, so the emission peaks at 0.90 eV. An atom moves by 1.5 Å or more, even to the nearest copy of the final structure. Any error in DD-RSH-CAM's gap passes into these energies. So this capture's relaxation may include a step from one well to another, which one pair of parabolas doesn't describe, and no phonon energy, Huang–Rhys factor, barrier or width is given. This capture is at the level (−1/−2), 1.21 eV above the valence-band top and 0.94 eV below the conduction-band bottom. That isn't among the levels above, since the state at a charge of −1 misses being stable by 0.21 eV where it comes nearest. In that state, with four unpaired electrons and 85% of the atoms' spin on one Mn, it has 4 Se at 2.55 to 2.82 Å and 1 As at 2.74 Å, and one As atom has moved 2.7 Å away from it.", "At a charge of −1 and −3 at least one starting structure didn't settle, or moved atoms too far out for this cell, and is left out. Where Mn has a partly filled d or f shell, its levels are less sure, since its starting structures and spins come mostly from semilocal functionals, and a hybrid too can misplace such a shell.", "At a charge of −2 it has in effect taken one As's site in the first supercell, so the atom without a site is the host's."]}, "run_times": ["HSE06 single point, with a search for lower states, in our DFT code (60 atoms): 557 s on 8 vCPUs (Intel Xeon).", "HSE06 relaxation, with a search for lower states, in our DFT code, 14 runs (60 to 61 atoms): 720 to 1,893 s each on 8 vCPUs (AMD EPYC, Intel Xeon).", "HSE06 band edges of the host in our DFT code, 2 runs (20 atoms): 55 to 74 s each on 16 vCPUs (AMD EPYC, Intel Xeon).", "HSE06 relaxation of the host's own cell in our DFT code (20 atoms): 133 s on 8 vCPUs (Intel Xeon).", "DD-RSH-CAM single point, with a search for lower states, in our DFT code (60 atoms): 698 s on 8 vCPUs (Intel Xeon).", "DD-RSH-CAM relaxation, with a search for lower states, in our DFT code, 14 runs (60 to 61 atoms): 760 to 11,507 s each on 8 vCPUs (AMD EPYC, Intel Xeon).", "DD-RSH-CAM band edges of the host in our DFT code, 2 runs (20 atoms): 66 to 94 s each on 16 vCPUs (AMD EPYC, Intel Xeon).", "DD-RSH-CAM relaxation of the host's own cell in our DFT code (20 atoms): 84 s on 8 vCPUs (AMD EPYC).", "HSE06 relaxation, with a search for lower states, in our DFT code, 3 runs (61 atoms): 23 to 26 s each on one H100.", "HSE06 single point, with a search for lower states, in our DFT code (61 atoms): 18 s on one H100.", "DD-RSH-CAM relaxation, with a search for lower states, in our DFT code, 3 runs (61 atoms): 36 to 46 s each on one H100.", "DD-RSH-CAM single point, with a search for lower states, in our DFT code (61 atoms): 26 s on one H100.", "HSE06 single point of a reference in our DFT code (29 atoms): 716 s on 8 vCPUs (AMD EPYC).", "r²SCAN+rVV10 single point, with a search for lower states, in our DFT code, 4 runs (60 to 61 atoms): 115 to 305 s each on 8 vCPUs (AMD EPYC, AMD EPYC 9755, Intel Xeon).", "r²SCAN+rVV10 single point of a reference in our DFT code (29 atoms): 79 s on 8 vCPUs (AMD EPYC)."]}